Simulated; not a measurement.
{"formula": "Li4CoFeO6", "space_group": "P1", "property": "refractive index and optical absorption", "method": {"name": "r²SCAN+U by independent particles, moved to HSE06's gap, without excitons, local fields, phonons or spin–orbit coupling", "program": "dft", "known_error": "We have no test on magnets, and in our tests on 54 other crystals with direct gaps over 1.2 eV, it missed the refractive index measured below the gap by 3% on average."}, "notes": ["The onsets share the error of HSE06's gap. In our tests on 44 magnetic insulators of 3d metals, HSE06 missed the measured gap, mostly an edge of absorption, by 0.7 eV on average, and was usually too wide.", "The remaining notes are on the crystal's structure and ground state.", "In our tests on oxides, the gap in r²SCAN with a U missed measured ones by 0.5 eV on average, and was about as often too wide as too narrow.", "r²SCAN+U can choose the wrong magnetic order, or give one to a crystal that really has none.", "With a U, an order of the d orbitals can distort a crystal far more than it really does."], "caution": "Some of these results are doubtful; see the notes after them.", "values": {"refractive_index_at_long_wavelengths": 2.43, "electronic_permittivity": 5.91, "refractive_index_at_589_nm": 2.78, "refractive_index_at_589_nm_by_polarisation": {"at 59° from a": 2.46, "at 31° from c": 2.77, "at 28° from b": 3.08}, "birefringence_at_long_wavelengths": 0.444, "birefringence_at_589_nm": 0.617, "abbe_number": null, "onset_of_direct_absorption_at_1_per_μm_eV": 2.13, "onset_above_band_gap_eV": 0.13, "onset_of_direct_absorption_at_10_per_μm_eV": 2.65, "direct_absorption_at_589_nm_per_μm": 0.63, "efficiency_of_an_ideal_solar_cell_0.5_μm_thick_by_direct_absorption_percent": 18.2}, "structure": {"cell": {"a": 4.887, "b": 4.896, "c": 4.97, "alpha": 71.47, "beta": 79.75, "gamma": 61.63}, "sites": [["Li", "1a", 0, 0, 0], ["Li", "1a", 0.0194, 0.4817, 0.5072], ["Li", "1a", 0.3196, 0.8452, 0.4994], ["Li", "1a", 0.6744, 0.1649, 0.4923], ["Co", "1a", 0.3283, 0.3287, 0.9986], ["Fe", "1a", 0.6653, 0.6675, 0.9983], ["O", "1a", 0.0022, 0.7145, 0.7773], ["O", "1a", 0.0189, 0.2643, 0.2354], ["O", "1a", 0.3441, 0.1002, 0.7658], ["O", "1a", 0.3589, 0.5663, 0.221], ["O", "1a", 0.6372, 0.9322, 0.2159], ["O", "1a", 0.639, 0.4367, 0.7745]], "relaxed_in": "r²SCAN+U (U = 2.3 eV on Co and 2.5 eV on Fe)", "starting_structure": "a calculated one from the Open Quantum Materials Database"}, "ground_state": {"method": "r²SCAN+U", "program": "dft", "energy_above_hull_meV_per_atom": 17, "magnetic_order": "antiferromagnetic"}, "notes_on_the_results": {"notes": ["Every transition is moved up by 1.24 eV, which makes the least direct gap 2.07 eV, as in HSE06. The band gap in HSE06 is 2.00 eV, and without phonons nothing is absorbed between the two.", "The transition across r²SCAN+U's least direct gap is forbidden or nearly so: its Kane energy 2|p|²/m is under 0.01 eV. The first transition at that point whose mean Kane energy is 1 eV or more lies 2.27 eV higher.", "Some polarisation reaches 1 per μm at 2.10 eV, and at 2.28 eV all of them do, a spread of 0.18 eV. The first polarisation lies at 48° from c and the last nearly perpendicular to the bc plane, 67° apart.", "Up to 9 eV, the mean ε₂, smoothed by 0.1 eV, has peaks of 1.9 at 2.7 eV, 8.9 at 4.4 eV and 7.6 at 5.4 eV.", "Light of 589 nm lies above the direct gap, so the index there is the real part of a complex one, which we haven't tested and which can change fast with the wavelength. The mean index rises by 0.2039 from 656 to 486 nm, for an Abbe number of 8.8, which doesn't count, since the crystal absorbs at or near those wavelengths.", "Sunlight (AM1.5G) offers 14.6 mA/cm² above the band gap of 2.00 eV, of which a film 500 nm thick on a mirror, with no reflection at its front, absorbs 11.7 by direct transitions. With only the radiative loss of a perfect absorber with that gap, a film's efficiency would be 18.2%. That is as uncertain as the absorption near the edge.", "The shift exceeds the gap that it corrects, so the strength of the absorption near the edge is uncertain. Where that absorption is strong, the index is uncertain too, even at long wavelengths. In a magnet one shift for all transitions is crude, and those within an ion's own shell, which colour many such crystals, are missing.", "The remaining notes are on the crystal's structure and ground state.", "The crystal's relaxation began in space group C2 with 12 atoms in the primitive cell, and didn't keep that symmetry.", "The crystal lies 17 meV per atom above another structure of this formula, one built by analogy with a form of Li₄FeRhO₆, in space group C2."]}, "run_times": {"this_property": ["HSE06 single point with band energies, 2 runs (24 atoms, 48 k-points, bands at 5 k-points, spin-polarised): 2.9 to 3.4 min each on 16 vCPUs (Intel Xeon).", "PBEsol+U single point, 2 runs (24 atoms, 18 k-points, spin-polarised): 18 s each on 4 vCPUs (Intel Xeon).", "PBEsol+U search for the lowest filling of the orbitals (24 atoms, 18 k-points, spin-polarised, light settings): 2.0 min on 4 vCPUs (Intel Xeon).", "r²SCAN+U single point with independent-particle optics (24 atoms, 224 k-points, 154 bands, k·p interpolation between the k-points, spin-polarised): 5.9 min on 16 vCPUs (Intel Xeon).", "r²SCAN+U single point with independent-particle optics (24 atoms, 224 k-points, 1 k-point for the optics, 49 empty bands, spin-polarised): 6.5 min on 16 vCPUs (Intel Xeon).", "Together these used 5.1 vCPU-hours."]}}